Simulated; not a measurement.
{"film": "CoSi2", "face": "CoSi₂(110)", "precursor": "Co(acac)2", "co_reactants": ["SiHCl3", "H2"], "abbreviations": {"Hacac": "acetylacetone (enol), C5H8O2", "acac": "acetylacetonate, C5H7O2"}, "about": "A calculated cycle of thermal atomic layer deposition (ALD), in growth on one face of the film itself, so it says nothing of nucleation on another material. Its values are calculated, and use a measurement only where they say so. The precursor and the process may never have been tried, and volatility wasn't calculated. * marks an adsorbed species, (g) a gas and (s) a solid. Formulas show which atoms are joined, and no multiple bonds.", "caveat": "In rev-vdW-DF2's tests of this slab with Cl, CO and an adatom, a finer k-mesh than the energies' moved an energy of adsorption by up to 0.03 eV (1.8%), a wider cell (where the site was the same) by 0.02 eV (1.3%), and more held layers by 0.03 eV (1.8%), where the percentages are of those energies' mean size.", "series": ["Thermal ALD on CoSi₂(110) with SiHCl3 and then H2, in which the metal's precursor changes", "Thermal ALD on CoSi₂(110) from Co(acac)2, in which the co-reactant changes", "Thermal ALD from Co(acac)2 and SiHCl3 and then H2, in which the film or its face changes"], "conditions": "Co(acac)2 at 10 Pa for 2 s, then SiHCl3 at 100 Pa for 10 s, then H2 at 100 Pa for 10 s, each followed by 5 s in vacuum.", "method": {"slab": "The slab was cut from the crystal at rev-vdW-DF2's lattice (a = 5.349 Å), and is 7.6 Å thick, with its lowest 60% of atoms held and Co and Si outermost. In rev-vdW-DF2 its surface energy is 16% above that of the lowest face that was tried, (111), at chemical potentials midway between those of the film's equilibria with its two neighbouring solids.", "dft": "Plane-wave PAW DFT in our DFT code. Each adsorbed fragment and each step was calculated alone on a slab about 11 to 14 Å wide. Learned potentials proposed poses and paths, and rev-vdW-DF2 gave the structures and the adsorbates' harmonic vibrations. r²SCAN+rVV10, optB88-vdW and RPBE are single points on those. optB88-vdW is close kin to rev-vdW-DF2, so their agreement shows little. RPBE has no dispersion, and can leave a molecule unbound on those structures, which acts as a false barrier to its landing, so its kinetics means little for bulky precursors.", "network": "The steps were listed by rule: the loss of each ligand, the scissions of small fragments, chosen transfers of H and of ligands, and the ways to volatile products. A step outside that list may be faster. A metal complex or silane that any of our cycles doses is taken only in the pose in which it lands, even where a step makes it on the face. Some have a form that is lower by 0.2 to about 2 eV, so such a step can be far too slow. A larger ligand breaks down only by the one or two routes that a rough search with the learned potential PET-MAD found easiest, and takes H in one order. That choice matters: for one Ru precursor, adding other cycles' carbon fragments cut the growth 7 to 600 times, and the precursor's own deposition thousands of times.", "rates": "Harmonic transition-state theory, on the adsorbates' own modes less a saddle's lowest, with those under 50 cm⁻¹ raised to that, and ideal gases with their full entropy. There's no tunnelling, and equivalent paths count once. Diffusion and a molecule's landing in its adsorbed state are assumed to have no barrier. An atom joins or leaves a solid, with no barrier, as a bare adatom. On a flat face a lone one usually lies well above the solid, so the last ligand may leave more easily at a real step or island. A metal atom can also do so with one of the face's O, as at a kink, and in a further run with one halogen. Either can give etching, which may or may not be real. Where DFT's layers of a compound film's own elements, or of Al or Zn, gather into islands, atoms also pass straight between those and the solids, which can speed etching as well as growth, though a step's values are a lone adatom's. Other atoms first have to leave theirs.", "simulation": "Our own mean-field rate equations, with 15 sites a nm² and nothing fitted to measurements, ran from the clean face for up to 100 cycles. Residues can go on building up for thousands, so even a growth that isn't marked as still changing may later fall, or stop. By-products never return, one with a metal, Si or B but no C or H leaves no faster than its vapour pressure in that functional allows (where it isn't also a reactant, and the calculated solids and 100 Pa of O2 can make it up; RPBE's is often many powers of ten above the others', and can give false etching), and the face keeps its structure. In a cycle, residues stay on top and block the face, and a solid that their chemical potentials favour is only noted. The precursor was also run by itself, on the steps that all its cycles on this face share, and once more with its metal's carbides, nitrides, oxides and phosphides free to grow and one atomic layer of the film within reach. Any carbon of its own can also become graphite, with no barrier, in a third such run, and in no other. In those three its own O, and its N except on a nitride, are crowded as its other fragments are. No other solid has a surface of its own, so the model can miss the growth of an oxide that ends a real window. The cycles ended sooner only where they repeated exactly, or were very slow to integrate. Any others are marked as still changing if their deposit varied by over 5% plus 0.005 atoms a nm² in the last 30, unless they swing. A swing's mean can depend on the time steps. The metal and each calculated compound of the film's two elements can grow, with no barrier to nucleation or to mixing, though a bare metal atom reaches a compound only through its pure solid, and one atomic layer of the earlier film can react in each cycle, or in the whole of a reactant's run by itself. Many windows rest on that depth. Si or B that nothing takes up stays adsorbed, so its dose limits itself by assumption. Bare foreign adatoms that are under 1e-20 a site name no solid, unless the face also holds islands of them, or bare carbon chains.", "crowding": "A fragment's binding weakens as in DFT's layers of it, or of one with the same two or more atoms other than H, and steeply beyond the densest, which a small cell can make too sharp for a large ligand. Any other, and NH3, is raised by the layer's spreading pressure times its van der Waals footprint, and if it's volatile by at most its binding. Any attraction in DFT's layers is left out, unless single atoms gather into islands. A gas with a calculated vapour pressure counts as volatile above 1e-4 Pa, a sharp switch that can itself start or stop the growth. Only this cycle's own layers lend their curves, so another cycle on this face may crowd the same fragment differently. A molecule that may lie on top of the layer takes almost no room, so one that evaporates slowly can pile up past a layer. A metal complex's saddle is raised as its reactants are, and any other by the mean of its two sides. There are no hydrogen bonds between unlike species, so NH3 and H2O are hindered too much. In 5678 of our rev-vdW-DF2 calculations of a fragment or a saddle in a layer of another, made after this rule was chosen, the mean rise was 0.52 eV, and 0.80 eV by this rule, whose mean error was 0.50 eV (77% of the rises' mean size). 40% of those layers were of O, CO, Cl or F, and 75% on pure metals. A full layer can jam, since a step's products need their whole size in it, which can give a false lack of growth. Growth can be very sensitive to those sizes: making one residue 7% smaller cut one cycle's a hundredfold, and giving fragments that differ only in H their own sizes, in place of one, moved some onsets by over 200 K, in several functionals alike. The model also assumes that H crowds only H, that bare metal atoms crowd only each other, that a co-reactant's own O, N, halogen, Si, B, Al or Zn species crowd only each other (but for O beside a halide or oxide precursor), and that all the rest crowd each other. In DFT's layers those groups do crowd each other. The assumption stands in for a real layer's defects and for reactions on top of it, so the groups' amounts can add up to more than a real face holds. One further run has a single group. Where a layer was calculated in two cells, and its lone fragment binds more strongly in the wider one than in the narrower, that gain is left out, as is any smaller repulsion."}, "checks_against_measurements": ["This model missed our pass mark against published processes (70% of each outcome right, and temperatures within 50 K, better than guessing their median and 75% in order). So did an earlier version, whose cases guided its changes. It ran at its own doses, on flat faces, and is fitted to no case, but wasn't built blind to any. Growth counted, self-limited or not, at any temperature that the paper tried, unless one foreign solid stayed favoured. The figures are rev-vdW-DF2's. Its new cases are too few for a pass. Of 6 processes that grew the metal, it grew it in 3, but all of those are just old cases with one more dose. In 6 that grew an oxide or a nitride, it grew no metal, but nothing else either. For 7 precursors, its temperatures of decomposition were a mean 219 K from the published ones (42% of the absolute temperature; +162 K with its sign), or 120 K (23%; +40 K) if their carbon can become graphite, against 85 K for guessing their median. Many of the published ones are only upper bounds, and one is disputed. On the old cases, which are no test of the changes, it grew the metal in 19 of the 24 that did (RPBE in 4, and rev-vdW-DF2 in 2 if every adsorbate crowds every other), and wrongly in 3 of the 11 that didn't. It was off by 78 K (16%; +58 K) in 18 lowest reported temperatures of growth, against 47 K for guessing, and by 267 K (50%; +255 K) in 8 of decomposition, or 126 K (24%; +37 K) with graphite, against 86 K. Temperatures outside 50 to 650 °C count as those ends, and without graphite 9 of the 15 precursors didn't decompose below 650 °C. Most of the processes that grew the metal burn the ligands of Ru, Rh or Ir, and none confirms the model's growth from a chloride, or of a silicide or an aluminide.", "The model also missed our pass mark on published processes for Co, Cu, Ni, Pt, W and four nitrides, with no silicide or aluminide among them. They were listed beforehand, but the model was then changed after runs on closely related cycles, and a few weren't calculated. In rev-vdW-DF2 it grew the metal in 13 of 15 that did (7 if every adsorbate crowds every other, and 4 in RPBE), though two of those were only a Cu precursor's own decomposition. The count stayed at 13 until more of nitrogen's steps were added, which made it 14, but that came after these results had been seen, so the gain is no test. It grew the metal in just 2 of 12 more that had been set aside as poorer tests. It grew a conducting nitride in 2 of 10 that did, and only from 450 °C. Of 28 that gave an oxide, another nitride or nothing, it wrongly grew the conductor in 11 (4 with that crowding), and nothing in 14. With O₂ or O₃ as the only co-reactant, all 12 processes of Co, Cu, Ni and W really gave oxides, but it gave the metal in 7. It was off by a mean 122 K (23% of the absolute temperature; +89 K with its sign) in 11 lowest reported temperatures of growth, most of all on the nitrides, against 79 K for guessing their median. In 11 temperatures of decomposition, many only bounds and none on Cu or Ni, it was off by 264 K (51%; +264 K), or 135 K (26%; +84 K) with graphite, against 66 K. Those figures count as 650 °C the 2 that didn't grow below that, and the 7 that didn't decompose (1 with graphite).", "Against the tabulated enthalpies of 26 whole reactions of 12 precursors (halides, carbonyls and RuO₄), for each molecule of precursor, the mean absolute error was 1.57 eV (47% of the mean size) in rev-vdW-DF2, 1.59 (47%) in r²SCAN+rVV10, 1.94 (57%) in optB88-vdW and 1.76 (52%) in RPBE. Every one was too far uphill in every method, so the methods' spread doesn't show this error. VASP repeated three of them in all but RPBE, and was a further 0.05 to 0.36 eV uphill (2% to 13% of the error). In rev-vdW-DF2, 93 differences between them of over 0.3 eV (5.1 on average) were 15% off, and 95% had the right sign. So rev-vdW-DF2 missed our pass mark (0.5 eV and 15%). For 3 that burn two precursors' ligands, the mean absolute error was 5.53 eV (8.9% of the mean size) in rev-vdW-DF2, 4.46 (7.1%) in r²SCAN+rVV10, 5.67 (9.1%) in optB88-vdW and 4.88 (7.8%) in RPBE. So rev-vdW-DF2 missed our pass mark (the same).", "Against 15 barriers of small molecules on Ru, Rh, Ir and NiAl, derived from measurements (three are those of functionals that match molecular beams, one of them RPBE), the mean absolute error was 0.41 eV (46% of the mean size) in rev-vdW-DF2, 0.50 (55%) in r²SCAN+rVV10, 0.35 (39%) in optB88-vdW and 0.16 (18%) in RPBE. On average rev-vdW-DF2 put the 7 from the gas 0.56 eV (77%) too low, the 5 splittings on the surface 0.29 eV (31%) too low and the 3 recombinations 0.28 eV (22%) too high. In rev-vdW-DF2, 29 differences between them of over 0.2 eV (0.87 on average) were 58% off, and 86% had the right sign. So rev-vdW-DF2 missed our pass mark (0.2 eV and 25%, with differences under 50% off and 85% right in sign). RPBE met it. Trends between faces are barely tested. No measured case had a halogen, a precursor or a large ligand, or was on Mo or a silicide.", "Against 9 binding energies of H, O and small molecules on Ru, Rh and Ir, derived from measurements, the mean absolute error was 0.33 eV (29% of the mean size) in rev-vdW-DF2, 0.49 (43%) in r²SCAN+rVV10, 0.33 (29%) in optB88-vdW and 0.29 (25%) in RPBE. In rev-vdW-DF2, all of them were too strong. RPBE's error is mostly that of NH₃ and two alkanes, which it binds too weakly or not at all. In rev-vdW-DF2, 7 differences between them of over 0.2 eV (0.61 on average) were 25% off, and 100% had the right sign. So rev-vdW-DF2 missed our pass mark (0.2 eV and 25%, with differences under 50% off and 85% right in sign). Trends between faces are barely tested. No measured case had a halogen, a precursor or a large ligand, or was on Mo or a compound."], "this_network": {"fragments": 99, "steps": {"with a saddle": 132, "with no saddle on their lowest proposed path": 1, "with an estimated top": 3, "dropped, since a fragment of theirs falls apart by itself": 2}, "layers": 17}, "how_steps_are_given": "Each functional's list is the reaction energy and the barrier (electronic, in eV), and log10 of the rate constant per second at 200, 300 and 400 °C. All are for the bare face, and count from reactants that lie apart, so crowding changes them. A rate is the constant times each reactant's coverage, and a landing's is for one site at its dose's pressure. The bonds and the prefactor are rev-vdW-DF2's, and the prefactor goes with the electronic barrier at 300 °C. The lists of fastest steps rank only scissions, chosen transfers and desorption, and not additions or most other reverse steps, which may be faster.", "cycle": {"simulation": "rev-vdW-DF2's at 400 °C", "outcome": "no growth of CoSi2, with solid SiO2 favoured", "route": "A closed route for one unit of film, which doesn't run at any useful rate. It's pieced together from the commonest steps in any of that simulation's cycles, with a preference for taking up a co-reactant and for ordinary by-products.", "net": {"reaction": "Co(acac)2(g) + 2 SiHCl3(g) + 3 H2(g) → CoSi2(s) + 2 CH3CCC(CH3)O(g) + 6 HCl(g) + 2 H2O(g)", "electronic energy, and free energy at 200, 300 and 400 °C with each gas at 1 bar, in eV": {"rev-vdW-DF2": [6.59, 3.1, 2.39, 1.68], "r²SCAN+rVV10": [7.68, 4.19, 3.48, 2.77], "optB88-vdW": [7.24, 3.76, 3.04, 2.33], "RPBE": [5.74, 2.26, 1.54, 0.83]}, "agreement": "The functionals agree on the sign at 300 °C, where they differ by up to 1.94 eV, or 74% of its mean size.", "by_other_methods": {"about": "Enthalpy at 298 K, partly from measurement. The gases and the solid's free atoms are in each method, in Gaussians, with rev-vdW-DF2's vibrations. The atoms condense by their elements' measured enthalpies of sublimation (CRC Handbook, 2000), and a compound forms from its elements in rev-vdW-DF2. It has no spin–orbit coupling, whose lowering of a heavy atom would put deposition further downhill. No rate or simulation uses it. Against the tabulated enthalpies of 12 reductions of gaseous halides and oxides by H₂, the mean absolute error was 0.46 eV (20% of the mean size) in ωB97M-V, 0.55 (23%) in ωB97M(2) and 0.35 (15%) in CCSD(T). So ωB97M-V missed our pass mark (0.5 eV and 15%). On the 26 reactions by which the slabs' methods were checked, the mean absolute error was 0.72 eV (21% of the mean size) in ωB97M-V, 0.85 (25%) in ωB97M(2) and 0.32 (9.4%) in CCSD(T). On the 3 that burn ligands, the mean absolute error was 1.68 eV (2.7% of the mean size) in ωB97M-V, 1.68 (2.7%) in ωB97M(2) and 0.32 (2.1%) in CCSD(T) (on the 1 that gave a value). No scored case had Rh or Ir. The double hybrid ωB97M(2) can break down on Ni and Co complexes: it gives 4.0 eV for Ni(CO)4 → Ni + 4 CO, over twice CCSD(T)'s 1.9. No scored case had Co.", "enthalpy_at_25_°C_eV": {"ωB97M-V": 6.73, "ωB97M(2)": 6.64}}}, "doses": [{"dose": "Co(acac)2", "sum": "Co(acac)2(g) → Co* + 2 CH3CCC(CH3)O(g) + H2(g) + 2 O*", "steps": [{"step": "Co(acac)2(g) → Co(acac)2*", "rev-vdW-DF2": [-3.08, 0.0, 3.7, 3.7, 3.6], "r²SCAN+rVV10": [-3.24, 0.0, 3.7, 3.7, 3.6], "optB88-vdW": [-3.13, 0.0, 3.7, 3.7, 3.6], "RPBE": [-0.18, 0.0, -2.6, -2.8, -2.9]}, {"step": "Co(acac)2* → Co(acac)* + acac*", "rev-vdW-DF2": [-1.63, 0.94, 3.5, 5.3, 6.5], "r²SCAN+rVV10": [-1.48, 0.51, 8.1, 9.1, 9.7], "optB88-vdW": [-1.41, 0.9, 4.0, 5.6, 6.8], "RPBE": [-1.59, 0.23, 11.1, 11.5, 11.8], "bonds_at_the_saddle": "Co–O 2.28 Å", "log10_prefactor": 13.6}, {"step": "Co(acac)* → Co(CH3C(O)CC(CH3)O)* + H*", "note": "Its top is the highest of several saddles.", "rev-vdW-DF2": [-0.03, 0.65, 6.7, 7.8, 8.6], "r²SCAN+rVV10": [-0.09, 0.73, 5.8, 7.1, 8.0], "optB88-vdW": [0.02, 0.7, 6.1, 7.4, 8.2], "RPBE": [-0.14, 0.53, 8.0, 8.9, 9.6], "bonds_at_the_saddle": "C–H 1.11 Å", "log10_prefactor": 13.5}, {"step": "Co(CH3C(O)CC(CH3)O)* → Co* + CH3C(O)CC(CH3)O*", "rev-vdW-DF2": [-0.48, 0.37, 8.7, 9.4, 9.9], "r²SCAN+rVV10": [-0.53, 0.36, 8.7, 9.4, 9.9], "optB88-vdW": [-0.57, 0.3, 9.3, 9.9, 10.3], "RPBE": [-0.43, 0.15, 10.9, 11.2, 11.5], "bonds_at_the_saddle": "Co–C 2.70 Å", "log10_prefactor": 12.6}, {"step": "acac* → CH3C(O)CC(CH3)O* + H*", "rev-vdW-DF2": [0.21, 0.66, 8.1, 9.1, 9.8], "r²SCAN+rVV10": [0.15, 0.7, 7.6, 8.6, 9.4], "optB88-vdW": [0.2, 0.67, 7.9, 8.9, 9.7], "RPBE": [0.23, 0.73, 7.3, 8.4, 9.2], "bonds_at_the_saddle": "C–H 1.88 Å", "log10_prefactor": 14.8}, {"step": "CH3C(O)CC(CH3)O* → CH3CCC(CH3)O* + O*", "times": "2", "rev-vdW-DF2": [-0.99, 0.58, 7.4, 8.4, 9.2], "r²SCAN+rVV10": [-1.04, 0.54, 7.8, 8.8, 9.5], "optB88-vdW": [-1.01, 0.68, 6.2, 7.5, 8.4], "RPBE": [-1.11, 0.47, 8.6, 9.4, 10.0], "bonds_at_the_saddle": "C–O 1.72 Å", "log10_prefactor": 13.5}, {"step": "CH3CCC(CH3)O* → CH3CCC(CH3)O(g)", "times": "2", "rev-vdW-DF2": [3.11, 3.11, -12.3, -6.6, -2.7], "r²SCAN+rVV10": [3.43, 3.43, -15.7, -9.4, -5.1], "optB88-vdW": [3.11, 3.11, -12.3, -6.6, -2.7], "RPBE": [1.78, 1.78, 1.9, 5.0, 7.2], "log10_prefactor": 20.7}, {"step": "2 H* → H2*", "rev-vdW-DF2": [0.13, 0.34, 10.7, 11.4, 11.8], "r²SCAN+rVV10": [0.29, 0.49, 9.2, 10.1, 10.7], "optB88-vdW": [0.09, 0.34, 10.7, 11.4, 11.8], "RPBE": [0.07, 0.31, 11.1, 11.7, 12.1], "bonds_at_the_saddle": "H–H 1.38 Å", "log10_prefactor": 14.4}, {"step": "H2* → H2(g)", "rev-vdW-DF2": [0.39, 0.39, 11.3, 11.8, 12.2], "r²SCAN+rVV10": [0.52, 0.52, 9.9, 10.7, 11.2], "optB88-vdW": [0.36, 0.36, 11.6, 12.1, 12.4], "RPBE": [0.22, 0.22, 13.0, 13.1, 13.1], "log10_prefactor": 15.3}]}, {"dose": "SiHCl3", "sum": "2/3 Co2Si(s) + 4 Co* + 2 SiHCl3(g) → 4/3 CoSi2(s) + 4 CoCl* + 2 HCl(g)", "steps": [{"step": "SiHCl3(g) → SiHCl3*", "times": "2", "rev-vdW-DF2": [-0.43, 0.0, 4.8, 4.8, 4.8], "r²SCAN+rVV10": [-0.48, 0.0, 4.8, 4.8, 4.8], "optB88-vdW": [-0.53, 0.0, 4.8, 4.8, 4.8], "RPBE": [0.24, 0.24, -1.4, -0.7, -0.2]}, {"step": "SiHCl3* → SiCl3* + H*", "times": "2", "note": "Its lowest proposed path had no saddle. Any further barrier is the height of a pose on that path over the lowest one.", "rev-vdW-DF2": [-0.87, 0.0, 13.0, 13.1, 13.1], "r²SCAN+rVV10": [-1.07, 0.0, 13.0, 13.1, 13.1], "optB88-vdW": [-0.74, 0.0, 13.0, 13.1, 13.1], "RPBE": [-0.56, 0.0, 13.0, 13.1, 13.1], "log10_prefactor": 13.1}, {"step": "SiCl3* → SiCl2* + Cl*", "times": "2", "rev-vdW-DF2": [-0.01, 0.15, 10.9, 11.2, 11.4], "r²SCAN+rVV10": [-0.1, 0.13, 11.2, 11.4, 11.6], "optB88-vdW": [0.0, 0.17, 10.6, 11.0, 11.2], "RPBE": [0.01, 0.17, 10.6, 11.0, 11.2], "bonds_at_the_saddle": "Cl–Si 2.56 Å", "log10_prefactor": 12.5}, {"step": "SiCl2* → SiCl* + Cl*", "times": "2", "rev-vdW-DF2": [-0.48, 0.34, 9.2, 9.9, 10.3], "r²SCAN+rVV10": [-0.7, 0.31, 9.6, 10.1, 10.5], "optB88-vdW": [-0.32, 0.47, 7.9, 8.7, 9.3], "RPBE": [-0.48, 0.35, 9.2, 9.8, 10.2], "bonds_at_the_saddle": "Si–Cl 2.61 Å", "log10_prefactor": 12.8}, {"step": "SiCl* → Cl* + Si*", "times": "2", "rev-vdW-DF2": [0.43, 0.95, 2.8, 4.5, 5.8], "r²SCAN+rVV10": [0.47, 1.23, -0.3, 2.0, 3.6], "optB88-vdW": [0.31, 0.86, 3.8, 5.4, 6.5], "RPBE": [0.6, 1.21, 0.0, 2.2, 3.8], "bonds_at_the_saddle": "Si–Cl 2.77 Å", "log10_prefactor": 12.9}, {"step": "1/3 Co2Si(s) + Si* → 2/3 CoSi2(s)", "times": "2", "reaction_energy_eV": {"rev-vdW-DF2": -0.46, "r²SCAN+rVV10": -0.41, "optB88-vdW": -0.42, "RPBE": -0.37}}, {"step": "Co* + Cl* → CoCl*", "times": "4", "rev-vdW-DF2": [0.51, 0.56, 6.9, 8.0, 8.7], "r²SCAN+rVV10": [0.54, 0.65, 6.0, 7.2, 8.0], "optB88-vdW": [0.54, 0.54, 7.1, 8.1, 8.8], "RPBE": [0.55, 0.55, 7.2, 8.2, 8.9], "bonds_at_the_saddle": "Co–Cl 2.80 Å", "log10_prefactor": 12.9}, {"step": "Cl* + H* → HCl*", "times": "2", "rev-vdW-DF2": [1.09, 1.17, 1.6, 3.7, 5.1], "r²SCAN+rVV10": [1.31, 1.41, -1.0, 1.5, 3.3], "optB88-vdW": [1.06, 1.15, 1.7, 3.8, 5.2], "RPBE": [0.92, 1.01, 3.2, 5.0, 6.3], "bonds_at_the_saddle": "Cl–H 1.47 Å", "log10_prefactor": 13.9}, {"step": "HCl* → HCl(g)", "times": "2", "rev-vdW-DF2": [0.28, 0.28, 11.7, 12.0, 12.2], "r²SCAN+rVV10": [0.34, 0.34, 10.9, 11.4, 11.7], "optB88-vdW": [0.31, 0.31, 11.3, 11.7, 12.0], "RPBE": [-0.08, 0.0, 13.0, 13.1, 13.1], "log10_prefactor": 14.4}]}, {"dose": "H2", "sum": "1/3 CoSi2(s) + 4 CoCl* + 4 H2(g) + 2 O* → 2/3 Co2Si(s) + 3 Co* + 4 HCl(g) + 2 H2O(g)", "steps": [{"step": "H2(g) → H2*", "times": "4", "rev-vdW-DF2": [-0.39, 0.0, 5.8, 5.7, 5.7], "r²SCAN+rVV10": [-0.52, 0.0, 5.8, 5.7, 5.7], "optB88-vdW": [-0.36, 0.0, 5.8, 5.7, 5.7], "RPBE": [-0.22, 0.0, 5.7, 5.5, 5.3]}, {"step": "CoCl* → Co* + Cl*", "times": "4", "rev-vdW-DF2": [-0.51, 0.05, 11.8, 11.8, 11.9], "r²SCAN+rVV10": [-0.54, 0.11, 11.1, 11.3, 11.4], "optB88-vdW": [-0.54, 0.0, 12.3, 12.3, 12.3], "RPBE": [-0.55, 0.0, 12.5, 12.5, 12.4], "bonds_at_the_saddle": "Co–Cl 2.80 Å", "log10_prefactor": 12.3}, {"step": "H2* → 2 H*", "times": "4", "rev-vdW-DF2": [-0.13, 0.21, 12.0, 12.3, 12.5], "r²SCAN+rVV10": [-0.29, 0.2, 12.2, 12.5, 12.7], "optB88-vdW": [-0.09, 0.25, 11.7, 12.0, 12.3], "RPBE": [-0.07, 0.24, 11.8, 12.1, 12.3], "bonds_at_the_saddle": "H–H 1.38 Å", "log10_prefactor": 14.2}, {"step": "Co* → Co(s)", "reaction_energy_eV": {"rev-vdW-DF2": 1.18, "r²SCAN+rVV10": 1.08, "optB88-vdW": 1.07, "RPBE": 1.26}}, {"step": "H* + O* → OH*", "times": "8", "rev-vdW-DF2": [0.55, 1.37, -0.8, 1.7, 3.4], "r²SCAN+rVV10": [0.66, 1.56, -2.8, 0.1, 2.0], "optB88-vdW": [0.6, 1.45, -1.6, 1.0, 2.9], "RPBE": [0.51, 1.36, -0.7, 1.8, 3.5], "bonds_at_the_saddle": "O–H 1.30 Å", "log10_prefactor": 13.8}, {"step": "Cl* + OH* → HCl* + O*", "times": "4", "rev-vdW-DF2": [0.54, 0.54, 9.1, 10.0, 10.7], "r²SCAN+rVV10": [0.65, 0.65, 7.8, 9.0, 9.9], "optB88-vdW": [0.46, 0.46, 9.9, 10.6, 10.9], "RPBE": [0.41, 0.41, 10.1, 10.5, 10.7], "bonds_at_the_saddle": "Cl–H 1.44 Å, H–O 1.43 Å", "log10_prefactor": 14.8}, {"step": "HCl* → HCl(g)", "times": "4", "values": "as above"}, {"step": "2 OH* → H2O* + O*", "times": "2", "rev-vdW-DF2": [0.22, 0.34, 9.6, 10.0, 10.3], "r²SCAN+rVV10": [0.24, 0.41, 8.8, 9.4, 9.8], "optB88-vdW": [0.17, 0.33, 9.6, 10.1, 10.4], "RPBE": [0.04, 0.39, 9.0, 9.5, 9.9], "bonds_at_the_saddle": "O–H 1.19 Å, H–O 1.29 Å", "log10_prefactor": 13.0}, {"step": "H2O* → H2O(g)", "times": "2", "rev-vdW-DF2": [0.5, 0.5, 10.1, 10.9, 11.3], "r²SCAN+rVV10": [0.63, 0.63, 8.8, 9.7, 10.4], "optB88-vdW": [0.53, 0.53, 9.8, 10.6, 11.1], "RPBE": [0.19, 0.19, 13.0, 13.1, 13.1], "log10_prefactor": 15.3}, {"step": "2/3 CoSi2(s) → 1/3 Co2Si(s) + Si*", "times": "1/2", "reaction_energy_eV": {"rev-vdW-DF2": 0.46, "r²SCAN+rVV10": 0.41, "optB88-vdW": 0.42, "RPBE": 0.37}}, {"step": "2 Co(s) + Si* → Co2Si(s)", "times": "1/2", "reaction_energy_eV": {"rev-vdW-DF2": -1.32, "r²SCAN+rVV10": -0.97, "optB88-vdW": -1.18, "RPBE": -1.12}}]}]}, "competing_reactions": {"fastest_steps_of_each_reactant_and_ligand": {"Co(acac)2*": [{"step": "Co(acac)2* → Co(acac)* + acac*", "values": "as above"}, {"step": "Co(acac)2* → Co(CH3C(O)CC(CH3)O)(acac)* + H*", "rev-vdW-DF2": [0.56, 1.27, 2.1, 4.2, 5.6], "r²SCAN+rVV10": [0.66, 1.43, 0.4, 2.8, 4.5], "optB88-vdW": [0.7, 1.3, 1.8, 3.9, 5.5], "RPBE": [0.32, 1.31, 1.7, 3.8, 5.4], "bonds_at_the_saddle": "C–H 1.83 Å", "log10_prefactor": 15.4}, {"step": "Co(acac)2* + H* → Co(acac)* + Hacac*", "note": "Its top isn't a converged saddle, but is held where a learned potential's was.", "rev-vdW-DF2": [-1.21, -9.1, -5.1, -2.4], "r²SCAN+rVV10": [-0.93, 2.24, -10.4, -6.3, -3.3], "optB88-vdW": [-0.95, 2.11, -9.0, -5.1, -2.3], "RPBE": [-1.01, 1.92, -6.9, -3.4, -0.9], "log10_prefactor": 13.5}, {"step": "Co(acac)2* → Co(acac)2(g)", "rev-vdW-DF2": [3.08, 3.08, -11.7, -6.0, -2.0], "r²SCAN+rVV10": [3.24, 3.24, -13.3, -7.3, -3.2], "optB88-vdW": [3.13, 3.13, -12.1, -6.4, -2.3], "RPBE": [0.18, 0.18, 13.0, 13.1, 13.1], "log10_prefactor": 21.1}], "SiHCl3*": [{"step": "SiHCl3* → SiCl3* + H*", "values": "as above"}, {"step": "SiHCl3* → SiHCl3(g)", "rev-vdW-DF2": [0.43, 0.43, 12.1, 12.7, 13.1], "r²SCAN+rVV10": [0.48, 0.48, 11.6, 12.3, 12.8], "optB88-vdW": [0.53, 0.53, 11.1, 11.9, 12.4], "RPBE": [-0.24, 0.0, 13.0, 13.1, 13.1], "log10_prefactor": 16.5}, {"step": "SiHCl3* → SiHCl2* + Cl*", "rev-vdW-DF2": [-0.89, 0.37, 8.5, 9.1, 9.5], "r²SCAN+rVV10": [-1.13, 0.3, 9.2, 9.7, 10.1], "optB88-vdW": [-0.76, 0.46, 7.5, 8.3, 8.8], "RPBE": [-0.6, 0.67, 5.2, 6.4, 7.2], "bonds_at_the_saddle": "Si–Cl 2.15 Å", "log10_prefactor": 12.3}], "H2*": [{"step": "H2* → 2 H*", "values": "as above"}, {"step": "H2* → H2(g)", "values": "as above"}], "acac*": [{"step": "acac* → CH3C(O)CC(CH3)O* + H*", "values": "as above"}, {"step": "acac* → CH3C(CH)O* + CH3CO*", "rev-vdW-DF2": [-0.03, 0.61, 7.5, 8.6, 9.4], "r²SCAN+rVV10": [-0.15, 0.64, 7.2, 8.3, 9.1], "optB88-vdW": [-0.02, 0.61, 7.6, 8.6, 9.4], "RPBE": [-0.21, 0.52, 8.5, 9.4, 10.1], "bonds_at_the_saddle": "C–C 2.16 Å", "log10_prefactor": 14.0}, {"step": "acac* → CH3CCHC(CH3)O* + O*", "rev-vdW-DF2": [-1.22, 0.56, 7.6, 8.5, 9.2], "r²SCAN+rVV10": [-1.37, 0.56, 7.5, 8.5, 9.2], "optB88-vdW": [-1.24, 0.59, 7.2, 8.2, 8.9], "RPBE": [-1.21, 0.67, 6.4, 7.5, 8.4], "bonds_at_the_saddle": "C–O 1.78 Å", "log10_prefactor": 13.4}]}, "the_precursor_alone": {"about": "One dose and purge of the precursor on the clean face at 400 °C, in rev-vdW-DF2's simulation.", "gases_given_off_less_taken_up_per_nm2": {"H2(g)": 4.1, "Co(acac)2(g)": -1.1, "C2H2(g)": 0.23, "CH3CCH(g)": 0.22}, "left_on_each_nm2": {"Si*": 7.1, "O*": 4.2, "Co*": 3.9, "CH2CCCCH*": 1.5, "CH2CCC*": 0.47, "C2*": 0.13}, "one_of_its_routes": "Co(acac)2(g) → Co* + 2 CH2CCCCH* + 4 H2(g) + 4 O*", "steps": [{"step": "Co(acac)2(g) → Co(acac)2*", "values": "as above"}, {"step": "Co(acac)2* → Co(acac)* + acac*", "values": "as above"}, {"step": "Co(acac)* → Co(CH3C(O)CC(CH3)O)* + H*", "values": "as above"}, {"step": "Co(CH3C(O)CC(CH3)O)* → Co* + CH3C(O)CC(CH3)O*", "values": "as above"}, {"step": "acac* → CH3C(O)CC(CH3)O* + H*", "values": "as above"}, {"step": "CH3C(O)CC(CH3)O* → CH3CCC(CH3)O* + O*", "times": "2", "values": "as above"}, {"step": "CH3CCC(CH3)O* → CH3CCCCH3* + O*", "times": "2", "rev-vdW-DF2": [-0.79, 0.74, 4.8, 6.1, 7.0], "r²SCAN+rVV10": [-0.84, 0.65, 5.8, 6.9, 7.6], "optB88-vdW": [-0.82, 0.85, 3.7, 5.2, 6.2], "RPBE": [-0.79, 1.11, 0.9, 2.8, 4.2], "bonds_at_the_saddle": "C–O 1.54 Å", "log10_prefactor": 12.6}, {"step": "CH3CCCCH3* → CH3CCCCH2* + H*", "times": "2", "rev-vdW-DF2": [0.08, 0.54, 7.4, 8.2, 8.7], "r²SCAN+rVV10": [-0.12, 0.38, 9.2, 9.6, 10.0], "optB88-vdW": [0.07, 0.65, 6.2, 7.2, 7.9], "RPBE": [0.29, 0.95, 3.1, 4.6, 5.7], "bonds_at_the_saddle": "C–H 1.56 Å", "log10_prefactor": 12.9}, {"step": "CH3CCCCH2* → CH2CCCCH2* + H*", "times": "2", "rev-vdW-DF2": [0.37, 0.73, 6.2, 7.3, 8.0], "r²SCAN+rVV10": [0.3, 0.74, 6.0, 7.2, 8.0], "optB88-vdW": [0.51, 0.88, 4.5, 5.9, 6.9], "RPBE": [0.69, 1.02, 3.0, 4.7, 5.9], "bonds_at_the_saddle": "C–H 1.72 Å", "log10_prefactor": 13.6}, {"step": "CH2CCCCH2* → CH2CCCCH* + H*", "times": "2", "rev-vdW-DF2": [0.18, 0.6, 7.4, 8.4, 9.0], "r²SCAN+rVV10": [0.01, 0.55, 8.0, 8.8, 9.4], "optB88-vdW": [0.26, 0.67, 6.7, 7.8, 8.6], "RPBE": [0.29, 0.75, 5.9, 7.1, 8.0], "bonds_at_the_saddle": "C–H 1.73 Å", "log10_prefactor": 13.7}, {"step": "2 H* → H2*", "times": "4", "values": "as above"}, {"step": "H2* → H2(g)", "times": "4", "values": "as above"}]}, "by_thermodynamics": {"about": "Each reactant's most favourable overall reaction by itself or with the film, whatever its rate, among the calculated solids and this network's gases, by rev-vdW-DF2's free energy at 300 °C.", "Co(acac)2": {"reaction": "13 CoSi2(s) + Co(acac)2(g) → 14 CoSi(s) + 2 SiO2(s) + 10 SiC(s) + 7 H2(g)", "electronic energy, and free energy at 200, 300 and 400 °C with each gas at 1 bar, in eV": {"rev-vdW-DF2": [-13.3, -16.89, -17.33, -17.77], "r²SCAN+rVV10": [-13.36, -16.95, -17.39, -17.83], "optB88-vdW": [-13.88, -17.47, -17.92, -18.35], "RPBE": [-9.16, -12.75, -13.19, -13.63]}, "agreement": "The functionals agree on the sign at 300 °C, where they differ by up to 4.73 eV, or 29% of its mean size."}, "SiHCl3": {"reaction": "SiHCl3(g) → 1/4 Si(s) + 3/4 SiCl4(g) + 1/2 H2(g)", "electronic energy, and free energy at 200, 300 and 400 °C with each gas at 1 bar, in eV": {"rev-vdW-DF2": [-0.01, -0.08, -0.09, -0.1], "r²SCAN+rVV10": [0.0, -0.07, -0.08, -0.09], "optB88-vdW": [0.0, -0.06, -0.07, -0.09], "RPBE": [0.08, 0.01, 0.0, -0.01]}, "agreement": "The functionals disagree on the sign at 300 °C, where they differ by up to 0.09 eV."}, "H2": "none"}, "decomposition_in_the_gas": {"method": "Single points in Gaussian bases in our DFT code, on PBE0-D3(BJ) structures, for the single steps that a search with the learned potential OrbMol-v2 found likeliest. Saddles have transition-state theory's rates, and bonds that break without one a ceiling, from rejoining at every collision. The rates are for 10 Pa of the vapour in 100 Pa of N2, and are forward ones alone, so less is lost where the products rejoin. Surfaces, chains and routes of several steps aren't counted, and can be far faster. Against 5 measured rates of silanes' and aluminium alkyls' eliminations at high pressure, the rates were off by a mean factor of 18.1 in ωB97M-V, 19.8 in PBE0-D3(BJ) and 86.0 in r²SCAN-D4. As free-energy barriers, in ωB97M-V, 8 differences between them of over 0.2 eV (0.68 on average) were 29% off, and 100% had the right sign. So ωB97M-V missed our pass mark (tenfold, with differences under 50% off and 85% right in sign). No transition metal's rate was checked, nor the slowing at low pressure. These rates aren't in the simulation.", "Co(acac)2": {"fastest_at_400_°C": "Co(acac)2 → Co(acac)(CH3) + CH3C(O)CHCO", "log10 of a ceiling on the calculated channels' forward rate per second at 200, 300 and 400 °C": {"ωB97M-V": [-13.3, -8.4, -4.9], "PBE0-D3(BJ)": [-13.6, -8.6, -5.1], "r²SCAN-D4": [-11.6, -6.2, -3.0], "ωB97M(2)": [-12.9, -8.0, -4.6]}}, "SiHCl3": {"fastest_at_400_°C": "SiHCl3 → SiCl2 + HCl", "log10 of the calculated channels' forward rate per second at 200, 300 and 400 °C": {"ωB97M-V": [-18.0, -12.5, -8.6], "PBE0-D3(BJ)": [-16.2, -11.0, -7.4], "r²SCAN-D4": [-15.6, -10.5, -7.0], "ωB97M(2)": [-18.8, -13.1, -9.2], "CCSD(T)": [-18.4, -12.8, -8.9]}}, "H2": {"fastest_at_400_°C": "H2 → 2 H", "log10 of a ceiling on the calculated channels' forward rate per second at 200, 300 and 400 °C": {"ωB97M-V": [-39.8, -31.6, -25.8], "PBE0-D3(BJ)": [-38.0, -30.1, -24.5], "r²SCAN-D4": [-39.4, -31.3, -25.6], "ωB97M(2)": [-39.8, -31.6, -25.8], "CCSD(T)": [-40.2, -31.9, -26.1]}}}}, "simulated_growth": {"about": "Simulated every 25 °C. Growth is the metal's atoms a nm² in the last cycle, and counts from 0.15. It's unlimited, as in chemical vapour deposition, if it's over 30 or if a dose of the precursor by itself still deposits over a quarter as much after 200 to 1,900 s of it, on the shared steps, which lack any traps or routes that this cycle's add. That deposit may then still be changing, by tenfold or more. What one reactant deposits otherwise is named at about that share, and etching is a net loss of the metal. Such rates assume an endless supply of gas. Self-limited growth needn't be saturated, since the cycle may clear the residues that stop a reactant by itself. A window is where growth is self-limited, the metal's share of the deposit is within 9 at.% of the film's, the precursor doesn't go on depositing with its residues, and no foreign solid is named. One is named only if it's favoured at the end of every dose (in unlimited growth, of the precursor's), among the elements and the incomplete set of compounds, nearly all binary, that were calculated. The face also has to hold over one atom a nm² of each of its foreign elements, even if only in whole ligands, so a solid may be favoured within a window too. Of several, the one that gains most for each of its atoms is named, though another may be more stable. All four functionals put every checked deposition from a halide, a carbonyl or RuO4 too far uphill, by about half of its enthalpy's mean size, so a lack of growth, or etching, may be false even where they agree.", "doubt": "The precursor's carbon has no sink in the model's main runs, so any that stays shuts the face, and limits the growth by assumption. A lack of deposition by the precursor alone, or a window's upper end, is therefore no sign that it's stable. In the other limit, if its carbon can also become graphite with no barrier, which may be too easy, the precursor alone still stops up to 650 °C in rev-vdW-DF2. Other residues, or fragments that don't reach bare C, can still shut the face, so that is no sign of stability either. Each functional takes free Co(acac)2 at its own lowest spin, with 1 unpaired electron in rev-vdW-DF2, but 3 in r²SCAN+rVV10. On the face they all began from rev-vdW-DF2's spin, so one that favours another may bind it too weakly, by up to several tenths of an eV. Up to 400 °C the film is etched as CoCl2 in only some functionals (375 to 400 °C in r²SCAN+rVV10; 375 to 400 °C in optB88-vdW; 400 °C in RPBE), so that may be their error. Near or below the simulated amounts of O*, DFT's layers rebuild the face or react, so their saturation is unsure, and a real face may go on reacting.", "rev-vdW-DF2": {"outcomes": {"50 to 175 °C": "no growth of CoSi2, with solid SiO2 favoured", "200 °C": "no growth of CoSi2, with solid C favoured", "225 to 250 °C": "no growth of CoSi2, with solid SiO2 favoured", "275 °C": "no growth of CoSi2, with solid C favoured", "300 to 450 °C": "no growth of CoSi2, with solid SiO2 favoured", "475 to 550 °C": "etching, with solid SiO2 favoured", "575 to 650 °C": "etching; a dose converts or removes nearly all of the main solid within reach, so the amounts may depend on that assumed depth"}, "°C": [100, 150, 200, 250, 300, 350, 400], "Co in a cycle": [0, 0, 0, 0, 0, 0, -0.0066], "Si in a cycle": [0, -0.034, 0, 0, 0, 0, -0.013], "Co from the precursor alone, with no sink for its carbon": [0, 0, 0, 0, 0, 0, 0], "Co from the precursor alone, if its residues can form solids, and its carbon graphite, with no barrier": [0, 0, 0, 0, 0, 0.019, 0.0069], "still_changing_in_the_last_cycle": "75, 175 and 275 to 300 °C", "where_the_film_loses_almost_only_Si,_which_can't_last": "125 to 150 and 325 °C", "C left in broken ligands by its first dose": [20, 19, 15, 9.4, 9.5, 9.6, 9.5], "at_400_°C_where_the_cycles_give_no_growth": {"left_on_each_nm2": {"O*": 9.9, "Co*": 5.0, "CoCl*": 4.3}, "most_limiting_step": "2 OH* → H2O* + O*, in the dose and purge of H2. Its barrier on the bare face is 0.34 eV. Made ten times faster both ways, it raises the growth a few cycles later from -0.0066 to 0.011, the most of 36 tried that pile up no residue. Over the last 20 of 200 more cycles the mean growth is 0.011 with that haste, and -0.0066 without."}}, "r²SCAN+rVV10": {"outcomes": {"50 to 350 °C": "no growth of CoSi2, with solid SiO2 favoured", "375 to 400 °C": "etching, with solid SiO2 favoured", "425 °C": "etching, with solid SiO2 favoured; a dose converts or removes nearly all of the main solid within reach, so the amounts may depend on that assumed depth", "450 to 650 °C": "etching; a dose converts or removes nearly all of the main solid within reach, so the amounts may depend on that assumed depth"}, "°C": [100, 150, 200, 250, 300, 350, 400], "Co in a cycle": [0, 0, 0.005, 0.0081, 0, 0, -0.94], "Si in a cycle": [0, 0, 0.01, 0.016, 0, 0, -1.9], "Co from the precursor alone, with no sink for its carbon": [0, 0, 0, 0, 0, 0, 0], "Co from the precursor alone, if its residues can form solids, and its carbon graphite, with no barrier": [0, 0, 0, 0, 0, 0, 0.015], "still_changing_in_the_last_cycle": "225 to 275 and 325 °C", "earlier_cycles_that_did_grow_where_the_last_doesn't,_if_ten_or_more": {"300 °C": 15, "325 °C": 10}, "C left in broken ligands by its first dose": [12, 12, 10, 10, 10, 10, 9.7], "at_350_°C_where_the_cycles_give_no_growth": {"left_on_each_nm2": {"O*": 10, "Co*": 4.9, "Si*": 0.32}, "most_limiting_step": "None was found within a few cycles, but making 2 OH* → H2O* + O* ten times faster both ways helps later. Over the last 20 of 200 more cycles the mean growth is 0.0055 with that haste, and 0.0012 without. No other step was followed so long."}}, "optB88-vdW": {"outcomes": {"50 °C": "no growth of CoSi2, with solid C favoured", "75 to 175 °C": "no growth of CoSi2, with solid SiO2 favoured", "200 °C": "no growth of CoSi2, with solid C favoured", "225 to 250 °C": "no growth of CoSi2, with solid SiO2 favoured", "275 to 300 °C": "no growth of CoSi2, with solid C favoured", "325 to 350 °C": "no growth of CoSi2, with solid SiO2 favoured", "375 to 450 °C": "etching, with solid SiO2 favoured", "475 to 650 °C": "etching; a dose converts or removes nearly all of the main solid within reach, so the amounts may depend on that assumed depth"}, "°C": [100, 150, 200, 250, 300, 350, 400], "Co in a cycle": [0, 0, 0, 0, 0, -0.082, -0.37], "Si in a cycle": [-0.008, 0, 0, 0, -0.0079, -0.17, -0.75], "Co from the precursor alone, with no sink for its carbon": [0, 0, 0, 0, 0, 0, 0], "Co from the precursor alone, if its residues can form solids, and its carbon graphite, with no barrier": [0, 0, 0, 0, 0, 0, 0], "still_changing_in_the_last_cycle": "125 and 300 °C", "where_the_film_loses_almost_only_Si,_which_can't_last": "100 °C", "C left in broken ligands by its first dose": [22, 20, 12, 7.9, 8.8, 8.7, 8.4], "at_350_°C_where_the_cycles_give_no_growth": {"left_on_each_nm2": {"O*": 9.9, "Co*": 5.0, "CoCl*": 4.4}}}, "RPBE": {"outcomes": {"50 to 375 °C": "no growth of CoSi2", "400 to 450 °C": "etching", "475 to 650 °C": "etching; a dose converts or removes nearly all of the main solid within reach, so the amounts may depend on that assumed depth"}, "°C": [100, 150, 200, 250, 300, 350, 400], "Co in a cycle": [0, -0.0071, -0.0062, 0, -0.0059, -0.043, -0.19], "Si in a cycle": [0, -0.017, -0.013, 0, -0.012, -0.086, -0.39], "Co from the precursor alone, with no sink for its carbon": [0, 0, 0, 0, 0, 0, 0], "Co from the precursor alone, if its residues can form solids, and its carbon graphite, with no barrier": [0, 0, 0, 0, 0, 0, 0], "still_changing_in_the_last_cycle": "75 and 200 to 225 °C", "where_the_film_loses_almost_only_Si,_which_can't_last": "175 °C", "C left in broken ligands by its first dose": [0.0076, 0.0057, 0, 0, 0, 0, 0], "at_375_°C_where_the_cycles_give_no_growth": {"left_on_each_nm2": {"Co*": 5.0, "CoCl*": 4.7, "O*": 0.3}}}, "rev-vdW-DF2, if every adsorbate crowds every other": {"50 °C": "no growth of CoSi2, with solid C favoured", "75 to 150 °C": "no growth of CoSi2, with solid SiO2 favoured", "175 to 275 °C": "no growth of CoSi2, with solid C favoured", "300 to 550 °C": "no growth of CoSi2, with solid SiO2 favoured", "575 to 650 °C": "no growth of CoSi2"}, "rev-vdW-DF2, if a metal atom can join or leave the film with one halogen, as at a kink": {"50 to 175 °C": "no growth of CoSi2, with solid SiO2 favoured", "200 °C": "no growth of CoSi2, with solid C favoured", "225 to 250 °C": "no growth of CoSi2, with solid SiO2 favoured", "275 °C": "no growth of CoSi2, with solid C favoured", "300 to 450 °C": "no growth of CoSi2, with solid SiO2 favoured", "475 to 550 °C": "etching, with solid SiO2 favoured", "575 to 650 °C": "etching; a dose converts or removes nearly all of the main solid within reach, so the amounts may depend on that assumed depth"}}, "one_simulated_cycle": {"about": "Cycle 51 of rev-vdW-DF2's simulation at 400 °C, on each nm². Only the largest amounts are given.", "doses": [{"dose": "Co(acac)2", "gases_given_off_less_taken_up": {"H2(g)": 0.015}, "left_after_its_purge": {"O*": 9.9, "Co*": 5.0, "CoCl*": 4.3}, "change_in_solids": {}}, {"dose": "SiHCl3", "gases_given_off_less_taken_up": {"SiCl2(g)": 1.2, "SiHCl3(g)": -1.2, "HCl(g)": 0.42, "H2(g)": 0.4, "CoCl2(g)": 0.0098}, "left_after_its_purge": {"O*": 9.9, "Co*": 5.0, "CoCl*": 5.0, "Cl*": 0.078}, "change_in_solids": {"Co(s)": -0.65, "Co2Si(s)": -0.026}}, {"dose": "H2", "gases_given_off_less_taken_up": {"HCl(g)": 0.76, "H2(g)": -0.4, "H2O(g)": 0.012, "C2H2(g)": 0.0099}, "left_after_its_purge": {"O*": 9.9, "Co*": 5.0, "CoCl*": 4.3}, "change_in_solids": {"Co(s)": 0.66}}]}, "simulated_window_up_to_400_°C": {"rev-vdW-DF2": "none", "r²SCAN+rVV10": "none", "optB88-vdW": "none", "RPBE": "none", "agreement": "No functional has one.", "rev-vdW-DF2, if every adsorbate crowds every other": "none", "rev-vdW-DF2, if a metal atom can join or leave the film with one halogen, as at a kink": "none"}}